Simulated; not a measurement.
{"material": "amorphous SiO₂/largely crystalline HfO₂ with an oxide layer of 75% Dy and 25% Y", "family": "dipole layers between amorphous silica and largely crystalline hafnia", "design": {"dopant": "Y", "codopant": "Dy", "share": 75}, "added_cations_1e14_per_cm2": {"Dy": 5.44, "Y": 1.81}, "method": "Learned potentials made this structure. NEP89 quenched the two films, and PET-MAD relaxed them, and then, with every mass set to 25 u, melted the middle of the stack at 5000 K, held it at 3200 K for 4.5 ps, cooled it to 1400 K in 9 ps and then to 100 K, and relaxed it. r²SCAN in our DFT code at 500 eV (PAW, Γ point, dipole correction) then relaxed it for up to 12 steps, towards 0.12 eV/Å. Atoms tagged 0 stayed where the potentials put them, and those tagged 2 moved as one body. The undoped stacks' and crystalline oxides' values were calculated beforehand in our DFT code, with the same PAW files. A threshold shift is the vacuum step of a blank, which is the same stack with a layer of HfO₂, less this stack's. The learned potential is poor for open 4f shells, so it melted Y in place of Dy, and only the DFT relaxation tells the two apart. There Dy is trivalent, with its 4f electrons held in the core, so their levels are left out of the gap.", "check_against_measurements": "This method missed its check: for six elements, differences between mean shifts were 0.32 V off, where 0.25 was allowed and predicting no change gives 0.44. That supports a large change's direction, and not its size. The other quantities are unchecked. Measured with Dy alone, in other stacks: about −0.25 V from a 1 nm cap, of which an unknown share reached the interface (Van Elshocht et al., Journal of Vacuum Science and Technology B 27, 209, 2009). Measured with Y alone, in other stacks: −0.14 V for 0.1 nm of its oxide, and −0.22 V for 0.7 nm (Zheng et al., IEEE Transactions on Electron Devices, 2022).", "limits": "There is no silicon channel, gate metal or fixed charge, and the layer was put at the interface by hand. The potentials have no explicit long-range electrostatics. PET-MAD's energies favour large dipoles more than r²SCAN's do, so it probably exaggerates differences between layers. The slab's free faces can set its gap. The melt's height is fixed by an assumed volume for each oxide, which the added thickness mostly repeats.", "note": "This is one small glass. Its step scatters from glass to glass by 0.6 to 1.2 V, depending on the layer, so only the mean of many is a prediction. A state's shares are as our DFT code divides it among the atoms, and another division would give other shares.", "caution": "Some of these results are doubtful; see the notes after them.", "zero_of_the_shifts": "The blank only adds HfO₂ to HfO₂, which should shift nothing, yet its vacuum step lies 0.26 ± 0.05 V from that of the stack with no layer, for an unknown cause. So the zero of these shifts is unsure by about that much, and those from the blank were mostly more negative than the measured ones.", "threshold_shift_of_all_cells_V": {"mean": -0.321, "standard_error": 0.068, "cells": 128, "mean_from_the_stack_with_no_layer": -0.056}, "r2SCAN": {"vacuum_step_hafnia_less_silica_eV": -1.902, "slab_gap_eV": 4.087, "highest_filled_state_shares": {"O": 0.95, "Si": 0.04, "Hf": 0.0, "Dy": 0.01, "Y": 0.0}, "lowest_empty_state_shares": {"O": 0.48, "Si": 0.03, "Hf": 0.4, "Dy": 0.07, "Y": 0.03}, "threshold_shift_V": -0.042, "largest_force_left_eV_per_angstrom": 0.075, "dopants": {"Dy": {"effective_coordination_number": 5.38, "oxygen_bond_angstrom": 2.271, "share_of_its_oxygens_on_Si": 0.42, "share_of_its_oxygens_on_Hf": 0.65}, "Y": {"effective_coordination_number": 5.22, "oxygen_bond_angstrom": 2.269, "share_of_its_oxygens_on_Si": 0.18, "share_of_its_oxygens_on_Hf": 0.73}}, "Si_O_Si_bridges": 41, "oxygens_on_one_Si": 14, "O_O_bonds": 0}, "structure_from_the_learned_potentials": {"cell_angstrom": [10.5, 10.5, 29.0], "elements": "O O O O O Si Si O Si Si Si Si O O O O O O Si O O O Si O Si Si O Si Si O O O O O O Si O O O O Si O O O O Si Si Si O O O Si Si Si O O O O O O O Si O O O Si O O Si Si O O Hf Hf O Hf Hf O Hf O O O O O Hf O O O O Hf O O Hf Hf Hf Hf Hf O Hf O O Hf Hf O O O O O O O O Hf O O Hf O Hf O O O O O Hf O O Hf O O O O O Hf O O O O Hf O Hf O O O Hf O Dy O O O Dy O O O Dy O Y Dy O O Dy O Dy O Y O", "tags": "11100010101011010011110001001100010111001110101101010011110111000111000021212112221112111112212111112221211122222222222121111112212221112112122211111111111111111111", "positions_angstrom": [[7.546, 0.209, 10.396], [1.09, 7.901, 9.475], [2.07, 1.669, 20.007], [3.056, 2.138, 5.248], [9.836, 2.84, 7.541], [6.588, 8.017, 8.498], [7.848, 7.032, 11.064], [6.633, 6.939, 7.294], [2.658, 8.222, 9.267], [5.746, 5.693, 6.806], [9.017, 3.059, 13.074], [9.728, 3.36, 5.986], [9.839, 9.684, 10.265], [5.062, 4.039, 12.027], [7.892, 8.933, 8.343], [3.315, 2.225, 10.783], [4.562, 0.267, 6.415], [6.863, 2.815, 7.481], [6.365, 4.722, 12.807], [1.176, 3.356, 11.446], [7.345, 0.173, 13.175], [7.222, 5.721, 11.861], [1.737, 2.535, 6.082], [1.404, 1.349, 7.158], [3.181, 6.99, 6.661], [0.217, 6.557, 9.767], [0.522, 5.616, 8.49], [4.098, 9.515, 7.282], [2.062, 0.371, 13.393], [4.548, 7.778, 13.24], [2.936, 9.624, 8.434], [5.341, 8.984, 8.171], [10.031, 4.957, 6.112], [1.476, 0.703, 11.889], [1.696, 6.51, 6.26], [1.702, 1.967, 10.863], [3.302, 8.29, 10.788], [4.108, 5.584, 16.411], [3.284, 7.019, 8.296], [5.412, 4.876, 8.167], [4.829, 2.676, 11.163], [0.811, 1.684, 9.566], [7.431, 3.489, 13.209], [1.871, 3.975, 6.85], [1.795, 5.045, 13.429], [6.883, 3.196, 5.886], [7.619, 8.111, 16.645], [0.89, 4.735, 12.148], [3.531, 8.483, 6.159], [9.914, 4.49, 12.929], [0.426, 2.668, 5.126], [4.165, 8.814, 12.044], [5.512, 3.273, 8.281], [0.095, 1.511, 8.113], [9.137, 6.623, 10.084], [6.634, 7.376, 9.984], [0.9, 5.941, 11.115], [0.289, 4.217, 18.243], [6.562, 4.777, 5.757], [5.592, 1.504, 11.946], [5.501, 9.51, 11.521], [8.681, 10.045, 9.245], [9.449, 0.382, 8.016], [4.343, 6.039, 6.081], [8.344, 2.953, 5.278], [6.563, 0.222, 11.724], [5.631, 2.823, 9.786], [8.31, 8.184, 12.06], [0.892, 5.282, 6.952], [4.426, 1.811, 6.039], [4.299, 2.592, 7.462], [5.72, 2.302, 5.191], [7.364, 1.77, 23.444], [0.382, 2.896, 19.738], [2.111, 0.626, 23.863], [0.379, 8.001, 19.635], [3.863, 1.776, 23.444], [3.09, 8.237, 15.542], [0.216, 4.668, 15.064], [2.108, 5.88, 23.871], [0.36, 3.03, 21.865], [9.111, 8.32, 23.813], [3.853, 9.218, 18.22], [2.292, 6.921, 19.41], [3.701, 2.97, 19.76], [5.615, 0.626, 23.867], [3.402, 3.598, 17.923], [8.831, 0.772, 16.511], [2.115, 4.213, 20.225], [9.054, 0.347, 18.519], [9.0, 8.369, 15.902], [0.358, 5.555, 22.057], [3.858, 7.03, 23.441], [2.169, 0.213, 18.613], [9.111, 9.687, 22.335], [7.433, 3.014, 19.71], [7.322, 7.93, 19.735], [9.134, 1.755, 19.94], [9.159, 5.418, 18.244], [0.465, 9.419, 18.127], [9.108, 5.878, 23.874], [0.36, 1.773, 23.444], [5.612, 9.691, 22.338], [4.172, 1.272, 18.63], [5.61, 5.882, 23.871], [2.081, 9.359, 20.222], [5.727, 9.513, 20.122], [2.331, 0.571, 16.656], [7.363, 0.305, 22.046], [5.61, 3.068, 23.818], [9.112, 3.064, 23.827], [2.11, 9.694, 22.335], [2.107, 8.321, 23.807], [0.36, 8.281, 21.854], [7.361, 7.027, 23.443], [0.36, 0.308, 22.049], [9.11, 4.437, 22.352], [7.37, 3.028, 21.865], [5.607, 8.322, 23.813], [9.185, 5.18, 16.149], [3.861, 8.282, 21.855], [0.354, 1.416, 18.184], [4.674, 9.089, 14.993], [7.514, 4.147, 18.082], [9.333, 1.854, 12.129], [5.557, 10.433, 18.244], [1.428, 3.406, 15.92], [7.365, 8.277, 21.857], [3.86, 5.554, 22.058], [1.367, 6.209, 15.677], [3.864, 0.308, 22.051], [5.611, 4.442, 22.349], [2.112, 3.067, 23.819], [5.356, 0.207, 16.08], [9.046, 6.878, 19.812], [0.204, 6.88, 17.919], [0.359, 7.029, 23.441], [9.093, 4.247, 20.186], [3.91, 7.989, 19.802], [9.109, 0.621, 23.865], [9.095, 9.424, 20.079], [7.362, 5.554, 22.057], [2.108, 4.44, 22.348], [3.862, 3.03, 21.862], [6.199, 5.019, 16.375], [3.398, 9.892, 13.111], [5.746, 5.352, 14.155], [5.598, 6.938, 19.685], [3.445, 6.156, 14.502], [6.25, 8.1, 15.741], [5.806, 2.924, 15.835], [9.428, 2.701, 14.634], [0.422, 1.432, 15.885], [0.765, 10.143, 14.134], [0.658, 8.232, 16.18], [7.259, 1.499, 15.164], [5.575, 3.743, 20.179], [2.577, 1.616, 14.229], [2.168, 5.37, 17.776], [7.39, 9.211, 17.934], [9.47, 10.086, 12.274], [7.526, 6.78, 17.603], [3.666, 2.278, 16.163], [7.056, 1.252, 18.663]]}, "structure_after_r2SCAN": {"cell_angstrom": [10.5, 10.5, 29.0], "elements": "O O O O O Si Si O Si Si Si Si O O O O O O Si O O O Si O Si Si O Si Si O O O O O O Si O O O O Si O O O O Si Si Si O O O Si Si Si O O O O O O O Si O O O Si O O Si Si O O Hf Hf O Hf Hf O Hf O O O O O Hf O O O O Hf O O Hf Hf Hf Hf Hf O Hf O O Hf Hf O O O O O O O O Hf O O Hf O Hf O O O O O Hf O O Hf O O O O O Hf O O O O Hf O Hf O O O Hf O Dy O O O Dy O O O Dy O Y Dy O O Dy O Dy O Y O", "tags": "11100010101011010011110001001100010111001110101101010011110111000111000021212112221112111112212111112221211122222222222121111112212221112112122211111111111111111111", "positions_angstrom": [[7.512, 0.207, 10.308], [1.06, 7.92, 9.423], [2.064, 1.407, 19.694], [3.056, 2.138, 5.248], [9.836, 2.84, 7.541], [6.588, 8.017, 8.498], [7.827, 6.967, 11.016], [6.633, 6.939, 7.294], [2.632, 8.217, 9.235], [5.746, 5.693, 6.806], [9.011, 2.929, 12.883], [9.728, 3.36, 5.986], [9.803, 9.615, 10.246], [5.034, 3.975, 11.99], [7.892, 8.933, 8.343], [3.34, 2.17, 10.689], [4.562, 0.267, 6.415], [6.863, 2.815, 7.481], [6.385, 4.631, 12.71], [1.204, 3.342, 11.223], [7.359, 0.105, 13.054], [7.233, 5.61, 11.746], [1.737, 2.535, 6.082], [1.404, 1.349, 7.158], [3.181, 6.99, 6.661], [0.185, 6.582, 9.726], [0.522, 5.616, 8.49], [4.098, 9.515, 7.282], [2.058, 0.245, 13.215], [4.57, 7.677, 13.136], [2.936, 9.624, 8.434], [5.341, 8.984, 8.171], [10.031, 4.957, 6.112], [1.524, 0.602, 11.722], [1.696, 6.51, 6.26], [1.738, 1.91, 10.771], [3.272, 8.227, 10.749], [4.041, 5.464, 16.232], [3.284, 7.019, 8.296], [5.412, 4.876, 8.167], [4.831, 2.617, 11.116], [0.807, 1.602, 9.531], [7.432, 3.371, 13.054], [1.871, 3.975, 6.85], [1.808, 4.876, 13.263], [6.883, 3.196, 5.886], [7.582, 7.89, 16.355], [0.876, 4.667, 11.991], [3.531, 8.483, 6.159], [9.901, 4.362, 12.742], [0.426, 2.668, 5.126], [4.194, 8.728, 11.959], [5.512, 3.273, 8.281], [0.095, 1.511, 8.113], [9.102, 6.61, 10.008], [6.605, 7.352, 9.97], [0.854, 5.969, 11.085], [0.254, 3.945, 17.943], [6.562, 4.777, 5.757], [5.56, 1.434, 11.913], [5.498, 9.456, 11.42], [8.676, 10.046, 9.222], [9.449, 0.382, 8.016], [4.343, 6.039, 6.081], [8.344, 2.953, 5.278], [6.548, 0.176, 11.63], [5.674, 2.794, 9.773], [8.287, 8.084, 12.046], [0.892, 5.282, 6.952], [4.426, 1.811, 6.039], [4.299, 2.592, 7.462], [5.72, 2.302, 5.191], [7.353, 1.473, 23.113], [0.371, 2.62, 19.421], [2.1, 0.329, 23.532], [0.362, 7.742, 19.33], [3.852, 1.48, 23.113], [2.92, 8.02, 15.283], [0.226, 4.443, 14.856], [2.097, 5.583, 23.54], [0.35, 2.733, 21.534], [9.1, 8.023, 23.482], [3.892, 8.938, 17.84], [2.282, 6.67, 19.114], [3.703, 2.7, 19.442], [5.605, 0.329, 23.536], [3.483, 3.371, 17.622], [8.847, 0.558, 16.231], [2.104, 3.943, 19.884], [9.062, 0.078, 18.208], [8.938, 8.134, 15.57], [0.348, 5.258, 21.726], [3.848, 6.733, 23.11], [2.172, -0.047, 18.3], [9.101, 9.39, 22.004], [7.424, 2.747, 19.392], [7.315, 7.657, 19.414], [9.127, 1.481, 19.618], [9.144, 5.162, 17.958], [0.447, 9.165, 17.82], [9.098, 5.581, 23.543], [0.349, 1.476, 23.113], [5.602, 9.394, 22.008], [4.167, 0.989, 18.378], [5.6, 5.585, 23.54], [2.096, 9.097, 19.887], [5.708, 9.232, 19.806], [2.374, 0.303, 16.344], [7.353, 0.008, 21.715], [5.6, 2.771, 23.488], [9.101, 2.768, 23.496], [2.099, 9.396, 22.004], [2.097, 8.024, 23.476], [0.349, 7.984, 21.523], [7.351, 6.73, 23.112], [0.349, 0.011, 21.718], [9.1, 4.14, 22.021], [7.36, 2.73, 21.534], [5.596, 8.025, 23.482], [9.186, 4.984, 15.888], [3.851, 7.985, 21.524], [0.375, 1.142, 17.886], [4.54, 8.921, 14.907], [7.501, 3.899, 17.787], [9.343, 1.742, 11.925], [5.567, 10.188, 17.95], [1.436, 3.196, 15.731], [7.355, 7.98, 21.526], [3.849, 5.257, 21.727], [1.36, 5.966, 15.478], [3.854, 0.011, 21.72], [5.6, 4.145, 22.018], [2.102, 2.77, 23.488], [5.344, 0.084, 15.827], [9.024, 6.606, 19.538], [0.172, 6.624, 17.652], [0.348, 6.732, 23.11], [9.081, 3.966, 19.877], [3.912, 7.725, 19.455], [9.099, 0.324, 23.534], [9.095, 9.15, 19.769], [7.352, 5.257, 21.726], [2.097, 4.143, 22.017], [3.852, 2.733, 21.531], [6.105, 4.854, 16.226], [3.413, 9.788, 13.03], [5.79, 5.276, 14.054], [5.587, 6.664, 19.339], [3.434, 5.994, 14.302], [6.142, 7.927, 15.578], [5.768, 2.794, 15.577], [9.44, 2.529, 14.424], [0.447, 1.228, 15.626], [0.753, 10.003, 13.915], [0.604, 7.967, 15.899], [7.245, 1.369, 14.974], [5.574, 3.479, 19.87], [2.505, 1.532, 14.014], [2.143, 5.095, 17.519], [7.418, 8.988, 17.649], [9.444, 9.975, 12.25], [7.516, 6.559, 17.321], [3.697, 2.068, 15.886], [7.042, 1.016, 18.339]]}, "notes_on_the_results": {"known_limit": "Where our DFT code holds a lanthanide's 4f shell in the core, it uses pslibrary's PAW files with an added f projector. That projector was set by agreement with VASP, so a repeat in VASP isn't wholly independent. "}, "run_times": ["melt and quench of 2 cells with the learned potential PET-MAD, 64 runs (164 atoms): 2,912 to 4,964 s each on 4 vCPUs (AMD EPYC, Intel Xeon).", "r²SCAN relaxation in our DFT code, 128 runs (164 atoms): 131 to 1,145 s each on 16 vCPUs (AMD EPYC, Intel Xeon).", "HSE06 single point in our DFT code, 4 runs (164 atoms): 548 to 1,209 s each on 16 vCPUs (AMD EPYC, Intel Xeon)."]}